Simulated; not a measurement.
{"formula": "MgTa2O6", "space_group": "P4_2/mnm", "property": "shifts of the vibrations at Γ with pressure", "method": {"name": "harmonic modes at Γ, from force constants by perturbation theory in r²SCAN, in cells with 2% less and more volume, with the shape and atoms relaxed", "program": "The DFT code, with our own scripts for the modes and their slopes", "known_error": "In our tests on 14 insulators without moments, half of 62 measured slopes, all under 10 cm⁻¹ per GPa, were met within 0.4, and nine in ten within 1.1."}, "notes": ["A Grüneisen parameter is −d ln ν/d ln V, and a slope is that times the frequency over the bulk modulus, both at zero pressure and 0 K.", "Under 50 cm⁻¹ neither a Grüneisen parameter nor a slope counts as a value, since a small error in the forces can change them much.", "In our tests, two codes' Grüneisen parameters differed by up to 0.15 for lines above 170 cm⁻¹, and mostly by up to 0.4 for those from 90 to 150, and none under 90 was compared. For a line near 90 cm⁻¹ that pressure softens fast, they were −5.9 and −4.4.", "Polar modes are taken at their transverse frequencies.", "The values leave out spin–orbit coupling.", "The remaining notes are on the crystal's structure and ground state.", "A real form can lie above another if it is made at high pressure or temperature. DFT can also misrank two forms, as r²SCAN puts rutile above anatase, and hcp Co above bcc.", "In a wide-gap oxide of Ti, V, Nb, Ta, Mo or W, the gap in r²SCAN is typically 0 to 15% below the measured edge of absorption, by our tests."], "values": {"highest_mode_slope_cm-1_per_GPa": 4.5, "highest_mode_gruneisen_parameter": 0.99, "least_gruneisen_parameter_of_modes_from_50_cm-1": -5.0, "modes": [{"frequency_cm-1": 25, "symmetry": "Eg", "allowed_in": "Raman", "gruneisen_parameter": null, "slope_cm-1_per_GPa": null, "kinetic_energy_and_motion": "Ta 100%"}, {"frequency_cm-1": 129, "symmetry": "B1u", "allowed_in": "neither Raman nor infrared", "gruneisen_parameter": 0.1, "slope_cm-1_per_GPa": 0.1, "kinetic_energy_and_motion": "Ta 88%"}, {"frequency_cm-1": 138, "symmetry": "B1g", "allowed_in": "Raman", "gruneisen_parameter": -5.0, "slope_cm-1_per_GPa": -3.5, "kinetic_energy_and_motion": "O 100%"}, {"frequency_cm-1": 151, "symmetry": "Eu", "allowed_in": "infrared", "gruneisen_parameter": -0.1, "slope_cm-1_per_GPa": -0.1, "kinetic_energy_and_motion": "Ta 66%, Mg 25%"}, {"frequency_cm-1": 177, "symmetry": "Eg", "allowed_in": "Raman", "gruneisen_parameter": 0.35, "slope_cm-1_per_GPa": 0.3, "kinetic_energy_and_motion": "Ta 75%, O 25%"}, {"frequency_cm-1": 206, "symmetry": "A1u", "allowed_in": "neither Raman nor infrared", "gruneisen_parameter": -1.3, "slope_cm-1_per_GPa": -1.4, "kinetic_energy_and_motion": "O 100%"}, {"frequency_cm-1": 213, "symmetry": "B2g", "allowed_in": "Raman", "gruneisen_parameter": 1.23, "slope_cm-1_per_GPa": 1.3, "kinetic_energy_and_motion": "Ta 85%, O 15%"}, {"frequency_cm-1": 214, "symmetry": "Eu", "allowed_in": "infrared", "gruneisen_parameter": 1.23, "slope_cm-1_per_GPa": 1.4, "kinetic_energy_and_motion": "O 74%, Ta 23%"}, {"frequency_cm-1": 222, "symmetry": "A2g", "allowed_in": "neither Raman nor infrared", "gruneisen_parameter": -0.92, "slope_cm-1_per_GPa": -1.1, "kinetic_energy_and_motion": "O 100%"}, {"frequency_cm-1": 246, "symmetry": "A1g", "allowed_in": "Raman", "gruneisen_parameter": 0.73, "slope_cm-1_per_GPa": 0.9, "kinetic_energy_and_motion": "Ta 98%"}, {"frequency_cm-1": 248, "symmetry": "Eg", "allowed_in": "Raman", "gruneisen_parameter": 1.61, "slope_cm-1_per_GPa": 2.0, "kinetic_energy_and_motion": "O 80%, Ta 20%"}, {"frequency_cm-1": 276, "symmetry": "Eu", "allowed_in": "infrared", "gruneisen_parameter": 2.34, "slope_cm-1_per_GPa": 3.3, "kinetic_energy_and_motion": "Mg 79%; stretches Mg–O"}, {"frequency_cm-1": 277, "symmetry": "A2u", "allowed_in": "infrared", "gruneisen_parameter": 2.11, "slope_cm-1_per_GPa": 3.0, "kinetic_energy_and_motion": "O 79%, Ta 21%; stretches Ta–O"}, {"frequency_cm-1": 304, "symmetry": "Eu", "allowed_in": "infrared", "gruneisen_parameter": 1.68, "slope_cm-1_per_GPa": 2.6, "kinetic_energy_and_motion": "O 57%, Mg 36%"}, {"frequency_cm-1": 323, "symmetry": "Eu", "allowed_in": "infrared", "gruneisen_parameter": 2.0, "slope_cm-1_per_GPa": 3.3, "kinetic_energy_and_motion": "Mg 50%, O 43%"}, {"frequency_cm-1": 329, "symmetry": "B1g", "allowed_in": "Raman", "gruneisen_parameter": 0.52, "slope_cm-1_per_GPa": 0.9, "kinetic_energy_and_motion": "O 100%"}, {"frequency_cm-1": 366, "symmetry": "B1u", "allowed_in": "neither Raman nor infrared", "gruneisen_parameter": 1.53, "slope_cm-1_per_GPa": 2.9, "kinetic_energy_and_motion": "Mg 83%; stretches Mg–O"}, {"frequency_cm-1": 374, "symmetry": "A2u", "allowed_in": "infrared", "gruneisen_parameter": 2.33, "slope_cm-1_per_GPa": 4.5, "kinetic_energy_and_motion": "Mg 95%; stretches Mg–O"}, {"frequency_cm-1": 408, "symmetry": "B2u", "allowed_in": "neither Raman nor infrared", "gruneisen_parameter": -0.18, "slope_cm-1_per_GPa": -0.4, "kinetic_energy_and_motion": "O 100%"}, {"frequency_cm-1": 419, "symmetry": "Eg", "allowed_in": "Raman", "gruneisen_parameter": 1.68, "slope_cm-1_per_GPa": 3.6, "kinetic_energy_and_motion": "O 94%"}, {"frequency_cm-1": 436, "symmetry": "B1u", "allowed_in": "neither Raman nor infrared", "gruneisen_parameter": 2.11, "slope_cm-1_per_GPa": 4.7, "kinetic_energy_and_motion": "O 93%; stretches Mg–O"}, {"frequency_cm-1": 438, "symmetry": "A2g", "allowed_in": "neither Raman nor infrared", "gruneisen_parameter": 0.14, "slope_cm-1_per_GPa": 0.3, "kinetic_energy_and_motion": "O 100%"}, {"frequency_cm-1": 441, "symmetry": "Eg", "allowed_in": "Raman", "gruneisen_parameter": 1.33, "slope_cm-1_per_GPa": 3.0, "kinetic_energy_and_motion": "O 100%; stretches Ta–O"}, {"frequency_cm-1": 444, "symmetry": "Eu", "allowed_in": "infrared", "gruneisen_parameter": 1.8, "slope_cm-1_per_GPa": 4.1, "kinetic_energy_and_motion": "O 94%; stretches Mg–O"}, {"frequency_cm-1": 473, "symmetry": "A1g", "allowed_in": "Raman", "gruneisen_parameter": 1.53, "slope_cm-1_per_GPa": 3.7, "kinetic_energy_and_motion": "O 99%; stretches Mg–O and Ta–O"}, {"frequency_cm-1": 521, "symmetry": "Eu", "allowed_in": "infrared", "gruneisen_parameter": 1.51, "slope_cm-1_per_GPa": 4.0, "kinetic_energy_and_motion": "O 93%; stretches Ta–O"}, {"frequency_cm-1": 536, "symmetry": "B2g", "allowed_in": "Raman", "gruneisen_parameter": 1.42, "slope_cm-1_per_GPa": 3.9, "kinetic_energy_and_motion": "O 92%; stretches Mg–O"}, {"frequency_cm-1": 559, "symmetry": "A2u", "allowed_in": "infrared", "gruneisen_parameter": 1.38, "slope_cm-1_per_GPa": 4.0, "kinetic_energy_and_motion": "O 100%; stretches Ta–O"}, {"frequency_cm-1": 565, "symmetry": "Eg", "allowed_in": "Raman", "gruneisen_parameter": 1.28, "slope_cm-1_per_GPa": 3.7, "kinetic_energy_and_motion": "O 100%; stretches Ta–O"}, {"frequency_cm-1": 572, "symmetry": "Eu", "allowed_in": "infrared", "gruneisen_parameter": 1.77, "slope_cm-1_per_GPa": 5.2, "kinetic_energy_and_motion": "O 99%; stretches Ta–O"}, {"frequency_cm-1": 624, "symmetry": "B1u", "allowed_in": "neither Raman nor infrared", "gruneisen_parameter": 2.1, "slope_cm-1_per_GPa": 6.7, "kinetic_energy_and_motion": "O 100%; stretches Ta–O"}, {"frequency_cm-1": 638, "symmetry": "A1g", "allowed_in": "Raman", "gruneisen_parameter": 2.0, "slope_cm-1_per_GPa": 6.5, "kinetic_energy_and_motion": "O 100%; stretches Ta–O"}, {"frequency_cm-1": 698, "symmetry": "B2g", "allowed_in": "Raman", "gruneisen_parameter": 1.07, "slope_cm-1_per_GPa": 3.8, "kinetic_energy_and_motion": "O 94%; stretches Ta–O and Mg–O"}, {"frequency_cm-1": 699, "symmetry": "A1g", "allowed_in": "Raman", "gruneisen_parameter": 1.13, "slope_cm-1_per_GPa": 4.0, "kinetic_energy_and_motion": "O 99%; stretches Ta–O and Mg–O"}, {"frequency_cm-1": 733, "symmetry": "B1u", "allowed_in": "neither Raman nor infrared", "gruneisen_parameter": 0.67, "slope_cm-1_per_GPa": 2.5, "kinetic_energy_and_motion": "O 89%; stretches Ta–O"}, {"frequency_cm-1": 866, "symmetry": "A2u", "allowed_in": "infrared", "gruneisen_parameter": 0.98, "slope_cm-1_per_GPa": 4.3, "kinetic_energy_and_motion": "O 100%; stretches Ta–O"}, {"frequency_cm-1": 891, "symmetry": "B2g", "allowed_in": "Raman", "gruneisen_parameter": 0.99, "slope_cm-1_per_GPa": 4.5, "kinetic_energy_and_motion": "O 99%; stretches Ta–O"}], "bulk_modulus_GPa": 195, "percent_change_of_axes_for_1_percent_of_volume": {"a": 0.38, "c": 0.24}}, "measured": ["Measured: bulk modulus 205.8 GPa (powder, high-pressure synchrotron X-ray diffraction)."], "structure": {"cell": {"a": 4.724, "c": 9.191}, "sites": [["Mg", "2a", 0, 0, 0], ["Ta", "4e", 0, 0, 0.3322], ["O", "4f", 0.3106, 0.3106, 0], ["O", "8j", 0.2977, 0.2977, 0.3244]], "relaxed_in": "r²SCAN", "starting_structure": "a measured one from the Crystallography Open Database"}, "ground_state": {"method": "r²SCAN", "program": "dft", "energy_above_hull_meV_per_atom": 6, "magnetic_order": "none"}, "notes_on_the_results": {"notes": ["A separate calculation of its harmonic spectrum, by frozen waves, found no imaginary mode at its own wavevectors.", "The remaining notes are on the crystal's structure and ground state.", "The crystal lies 6 meV per atom above another structure of this formula, one built by analogy with a form of CdTa₂O₆, in space group Pbcn."]}, "run_times": {"this_property": ["r²SCAN relaxation in a fixed cell, 5 runs (18 atoms, 192 k-points): from 6 s (1 step) to 11 s (5 steps) on 16 vCPUs (AMD EPYC), summing to 43 s.", "r²SCAN DFPT Γ-point phonons with their ground state, 3 runs (18 atoms, 75 k-points): 19 to 30 s each on 16 vCPUs (AMD EPYC), summing to 71 s.", "Together these used 30 vCPU-minutes."]}}